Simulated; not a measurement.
{"material": "amorphous SiO₂/largely crystalline HfO₂ with an oxide layer of 50% Ba and 50% Nd", "family": "dipole layers between amorphous silica and largely crystalline hafnia", "design": {"dopant": "Ba", "codopant": "Nd", "share": 50}, "added_cations_1e14_per_cm2": {"Ba": 3.63, "Nd": 3.63}, "method": "Learned potentials made this structure. NEP89 quenched the two films, and PET-MAD relaxed them, and then, with every mass set to 25 u, melted the middle of the stack at 5000 K, held it at 3200 K for 4.5 ps, cooled it to 1400 K in 9 ps and then to 100 K, and relaxed it. r²SCAN in our DFT code at 500 eV (PAW, Γ point, dipole correction) then relaxed it for up to 12 steps, towards 0.12 eV/Å. Atoms tagged 0 stayed where the potentials put them, and those tagged 2 moved as one body. The undoped stacks' and crystalline oxides' values were calculated beforehand in our DFT code, with the same PAW files. A threshold shift is the vacuum step of a blank, which is the same stack with a layer of HfO₂, less this stack's. The learned potential is poor for open 4f shells, so it melted La in place of Nd, and only the DFT relaxation tells the two apart. There Nd is trivalent, with its 4f electrons held in the core, so their levels are left out of the gap.", "check_against_measurements": "This method missed its check: for six elements, differences between mean shifts were 0.32 V off, where 0.25 was allowed and predicting no change gives 0.44. That supports a large change's direction, and not its size. The other quantities are unchecked. No measured shift was compared for Ba. No measured shift was compared for Nd.", "limits": "There is no silicon channel, gate metal or fixed charge, and the layer was put at the interface by hand. The potentials have no explicit long-range electrostatics. PET-MAD's energies favour large dipoles more than r²SCAN's do, so it probably exaggerates differences between layers. The slab's free faces can set its gap. The melt's height is fixed by an assumed volume for each oxide, which the added thickness mostly repeats.", "note": "This is one small glass. Its step scatters from glass to glass by 0.6 to 1.2 V, depending on the layer, so only the mean of many is a prediction. A state's shares are as our DFT code divides it among the atoms, and another division would give other shares.", "caution": "Some of these results are doubtful; see the notes after them.", "zero_of_the_shifts": "The blank only adds HfO₂ to HfO₂, which should shift nothing, yet its vacuum step lies 0.26 ± 0.05 V from that of the stack with no layer, for an unknown cause. So the zero of these shifts is unsure by about that much, and those from the blank were mostly more negative than the measured ones.", "threshold_shift_of_all_cells_V": {"mean": -1.04, "standard_error": 0.076, "cells": 128, "mean_from_the_stack_with_no_layer": -0.775}, "r2SCAN": {"vacuum_step_hafnia_less_silica_eV": 0.123, "slab_gap_eV": 3.656, "highest_filled_state_shares": {"O": 0.94, "Si": 0.0, "Hf": 0.02, "Ba": 0.0, "Nd": 0.04}, "lowest_empty_state_shares": {"O": 0.71, "Si": 0.2, "Hf": 0.0, "Ba": 0.08, "Nd": 0.0}, "threshold_shift_V": -1.294, "largest_force_left_eV_per_angstrom": 0.092, "dopants": {"Ba": {"effective_coordination_number": 5.19, "oxygen_bond_angstrom": 2.673, "share_of_its_oxygens_on_Si": 0.88, "share_of_its_oxygens_on_Hf": 0.19}, "Nd": {"effective_coordination_number": 5.21, "oxygen_bond_angstrom": 2.369, "share_of_its_oxygens_on_Si": 0.29, "share_of_its_oxygens_on_Hf": 0.65}}, "Si_O_Si_bridges": 43, "oxygens_on_one_Si": 10, "O_O_bonds": 0}, "structure_from_the_learned_potentials": {"cell_angstrom": [10.5, 10.5, 30.0], "elements": "O O O O O Si Si O O O O O O O Si O O Si O O O Si Si Si Si O O Si O O O Si O Si O O O O O O O Si O O O Si O Si O O Si Si O O Si O Si O O Si Si O O O Si O Si O O Si O Si Hf Hf Hf Hf Hf O O O O Hf O O Hf O Hf Hf Hf O O O O Hf O Hf O O O O O O O O O O O O O O O Hf Hf O Hf O Hf O O O Hf O Hf O O O O Hf O Hf O Hf Hf Hf O O O O O O O O O Hf O Ba O O O O Ba O Nd O O Nd Nd Ba O Nd O Ba", "tags": "111011110011111000011110100010110000011011011000010000010010110001100001212121212122212122111222111222212211211212212212111122111111212212212211111111111111111111", "positions_angstrom": [[4.683, 6.586, 11.394], [2.448, 7.875, 10.798], [10.367, 0.143, 10.317], [6.349, 4.383, 5.98], [7.027, 8.881, 9.638], [7.134, 4.248, 13.215], [9.34, 0.39, 11.54], [6.456, 4.918, 11.821], [3.03, 7.819, 6.332], [0.044, 4.913, 8.71], [8.524, 9.528, 12.013], [7.806, 2.937, 12.454], [5.91, 6.597, 16.723], [3.18, 7.388, 15.813], [3.6, 7.67, 11.968], [4.617, 9.996, 6.501], [5.6, 1.878, 5.986], [1.66, 4.864, 8.767], [2.139, 3.711, 7.734], [2.044, 4.725, 10.309], [7.449, 7.265, 11.636], [2.677, 6.295, 14.691], [2.489, 9.008, 9.637], [7.954, 4.515, 6.244], [6.239, 6.305, 11.061], [3.749, 8.804, 8.681], [10.024, 2.492, 7.666], [2.183, 3.877, 6.114], [6.309, 2.856, 10.21], [4.959, 3.397, 8.06], [2.66, 6.948, 13.123], [7.752, 2.656, 10.879], [3.728, 3.622, 5.684], [8.817, 10.15, 6.38], [9.662, 0.844, 5.649], [1.021, 2.878, 5.518], [1.15, 9.013, 8.679], [3.667, 5.052, 14.622], [6.42, 6.369, 9.454], [2.187, 6.271, 8.172], [8.063, 1.082, 10.83], [3.119, 1.208, 11.212], [5.723, 0.973, 8.459], [9.505, 8.265, 10.016], [4.135, 1.204, 12.431], [6.803, 7.678, 8.531], [1.872, 5.429, 5.705], [10.202, 9.527, 9.163], [5.679, 7.827, 7.362], [1.791, 1.98, 11.787], [5.149, 3.364, 6.432], [10.038, 2.383, 6.038], [9.385, 9.998, 7.882], [8.171, 4.303, 7.86], [5.798, 0.552, 6.877], [3.809, 2.133, 10.032], [9.48, 3.697, 8.608], [8.848, 3.365, 5.498], [10.063, 1.048, 12.789], [4.233, 8.568, 7.167], [8.099, 8.496, 10.82], [9.002, 3.395, 10.131], [7.244, 10.468, 6.497], [8.555, 5.945, 5.728], [9.135, 7.288, 6.447], [2.629, 10.382, 10.452], [5.176, 2.301, 9.197], [8.223, 7.359, 7.806], [0.26, 7.228, 6.625], [1.817, 6.752, 6.66], [8.934, 8.699, 5.646], [0.821, 2.112, 13.131], [0.948, 1.423, 24.066], [5.058, 5.148, 20.315], [3.542, 3.173, 22.981], [10.392, 4.752, 20.348], [8.79, 6.673, 22.958], [4.992, 9.647, 15.351], [2.426, 4.922, 22.685], [4.141, 4.667, 18.627], [7.671, 4.924, 22.673], [1.305, 1.806, 16.533], [4.913, 3.177, 24.454], [7.355, 10.167, 24.491], [6.207, 1.421, 24.077], [8.988, 1.327, 18.76], [3.543, 6.675, 22.978], [7.904, 3.149, 18.728], [8.788, 10.173, 22.957], [2.099, 3.17, 24.502], [8.933, 8.677, 18.879], [3.92, 8.787, 18.5], [6.067, 6.957, 19.851], [6.208, 4.923, 24.074], [10.157, 3.172, 24.433], [0.952, 4.92, 24.068], [1.163, 1.629, 18.619], [4.024, 3.189, 20.779], [6.669, 9.187, 17.713], [4.952, 1.429, 22.496], [4.953, 8.423, 22.494], [7.356, 6.673, 24.489], [2.098, 6.673, 24.494], [6.475, 1.637, 19.094], [7.672, 8.422, 22.67], [10.2, 1.426, 22.476], [3.649, 1.381, 18.882], [6.783, 4.419, 19.757], [10.2, 8.427, 22.478], [9.534, 6.652, 20.682], [0.983, 10.328, 20.459], [6.209, 8.42, 24.073], [10.256, 8.604, 20.337], [7.356, 3.174, 24.491], [0.951, 8.424, 24.065], [3.727, 6.71, 20.895], [3.541, 10.176, 22.977], [4.912, 10.176, 24.449], [7.352, 3.935, 16.981], [2.097, 10.174, 24.498], [5.074, 8.403, 16.837], [9.684, 6.548, 16.863], [2.318, 10.225, 18.884], [1.276, 8.349, 19.048], [10.158, 6.674, 24.432], [4.912, 6.674, 24.454], [1.14, 5.966, 15.006], [4.794, 8.384, 20.352], [6.159, 9.966, 20.428], [7.658, 10.277, 19.11], [4.353, 8.936, 12.489], [2.585, 3.304, 19.093], [8.789, 3.174, 22.958], [10.357, 1.499, 20.307], [2.424, 1.425, 22.683], [10.2, 4.921, 22.48], [9.029, 3.127, 20.808], [2.427, 8.427, 22.684], [4.95, 4.928, 22.495], [1.494, 5.106, 19.164], [10.156, 10.179, 24.431], [7.671, 1.422, 22.679], [8.955, 10.249, 20.859], [4.964, 1.26, 20.35], [0.36, 3.618, 13.275], [3.818, 4.011, 12.338], [9.382, 4.549, 18.654], [5.982, 3.677, 14.144], [1.938, 10.358, 16.879], [1.145, 3.093, 20.638], [6.128, 0.184, 13.481], [1.584, 1.528, 14.432], [5.111, 4.423, 16.407], [10.061, 2.515, 16.239], [8.282, 5.203, 13.74], [1.336, 6.714, 17.477], [7.858, 6.62, 18.264], [2.648, 9.678, 14.43], [3.641, 10.151, 20.816], [9.544, 4.594, 15.619], [2.533, 3.28, 17.001], [0.147, 5.612, 11.856]]}, "structure_after_r2SCAN": {"cell_angstrom": [10.5, 10.5, 30.0], "elements": "O O O O O Si Si O O O O O O O Si O O Si O O O Si Si Si Si O O Si O O O Si O Si O O O O O O O Si O O O Si O Si O O Si Si O O Si O Si O O Si Si O O O Si O Si O O Si O Si Hf Hf Hf Hf Hf O O O O Hf O O Hf O Hf Hf Hf O O O O Hf O Hf O O O O O O O O O O O O O O O Hf Hf O Hf O Hf O O O Hf O Hf O O O O Hf O Hf O Hf Hf Hf O O O O O O O O O Hf O Ba O O O O Ba O Nd O O Nd Nd Ba O Nd O Ba", "tags": "111011110011111000011110100010110000011011011000010000010010110001100001212121212122212122111222111222212211211212212212111122111111212212212211111111111111111111", "positions_angstrom": [[4.67, 6.618, 11.434], [2.441, 7.882, 10.777], [10.358, 0.162, 10.295], [6.349, 4.383, 5.98], [7.04, 8.902, 9.609], [7.14, 4.294, 13.192], [9.34, 0.43, 11.519], [6.464, 4.935, 11.783], [3.03, 7.819, 6.332], [0.044, 4.913, 8.71], [8.555, 9.554, 11.998], [7.75, 2.937, 12.453], [5.953, 6.894, 16.652], [3.089, 7.57, 15.79], [3.594, 7.737, 11.961], [4.617, 9.996, 6.501], [5.6, 1.878, 5.986], [1.66, 4.864, 8.767], [2.139, 3.711, 7.734], [2.052, 4.747, 10.302], [7.412, 7.32, 11.631], [2.652, 6.442, 14.679], [2.488, 9.025, 9.635], [7.954, 4.515, 6.244], [6.216, 6.335, 11.071], [3.749, 8.804, 8.681], [10.024, 2.492, 7.666], [2.183, 3.877, 6.114], [6.288, 2.853, 10.21], [4.959, 3.397, 8.06], [2.61, 7.089, 13.114], [7.73, 2.666, 10.877], [3.728, 3.622, 5.684], [8.817, 10.15, 6.38], [9.662, 0.844, 5.649], [1.021, 2.878, 5.518], [1.15, 9.013, 8.679], [3.724, 5.276, 14.588], [6.393, 6.392, 9.458], [2.187, 6.271, 8.172], [8.046, 1.092, 10.808], [3.084, 1.255, 11.164], [5.723, 0.973, 8.459], [9.503, 8.269, 10.014], [4.088, 1.292, 12.393], [6.803, 7.678, 8.531], [1.872, 5.429, 5.705], [10.202, 9.527, 9.163], [5.679, 7.827, 7.362], [1.734, 2.014, 11.67], [5.149, 3.364, 6.432], [10.038, 2.383, 6.038], [9.385, 9.998, 7.882], [8.171, 4.303, 7.86], [5.798, 0.552, 6.877], [3.776, 2.145, 9.97], [9.48, 3.697, 8.608], [8.848, 3.365, 5.498], [10.048, 1.132, 12.751], [4.233, 8.568, 7.167], [8.095, 8.527, 10.815], [8.981, 3.387, 10.116], [7.244, 10.468, 6.497], [8.555, 5.945, 5.728], [9.135, 7.288, 6.447], [2.625, 10.402, 10.43], [5.166, 2.301, 9.198], [8.223, 7.359, 7.806], [0.26, 7.228, 6.625], [1.817, 6.752, 6.66], [8.934, 8.699, 5.646], [0.795, 2.237, 13.02], [0.941, 1.782, 23.916], [5.062, 5.521, 20.164], [3.535, 3.532, 22.831], [10.4, 5.095, 20.192], [8.784, 7.032, 22.807], [4.9, 9.817, 15.223], [2.419, 5.28, 22.535], [4.155, 5.012, 18.48], [7.664, 5.283, 22.523], [1.35, 2.115, 16.404], [4.906, 3.536, 24.304], [7.348, 10.526, 24.341], [6.2, 1.78, 23.927], [8.985, 1.675, 18.607], [3.536, 7.034, 22.828], [7.917, 3.495, 18.612], [8.782, 10.532, 22.806], [2.092, 3.529, 24.352], [8.843, 8.996, 18.768], [3.888, 9.109, 18.382], [6.042, 7.344, 19.677], [6.201, 5.282, 23.924], [10.15, 3.531, 24.282], [0.945, 5.279, 23.918], [1.168, 1.96, 18.479], [4.022, 3.551, 20.618], [6.632, 9.617, 17.531], [4.945, 1.788, 22.345], [4.946, 8.782, 22.344], [7.349, 7.032, 24.338], [2.091, 7.032, 24.344], [6.475, 2.04, 19.004], [7.665, 8.781, 22.52], [10.193, 1.785, 22.326], [3.652, 1.702, 18.738], [6.812, 4.865, 19.556], [10.193, 8.786, 22.328], [9.518, 6.988, 20.503], [0.961, 10.663, 20.32], [6.202, 8.779, 23.922], [10.21, 8.954, 20.186], [7.349, 3.533, 24.34], [0.944, 8.783, 23.915], [3.721, 7.054, 20.746], [3.534, 10.535, 22.827], [4.905, 10.535, 24.299], [7.405, 4.245, 16.828], [2.09, 10.532, 24.348], [5.087, 8.685, 16.776], [9.65, 6.918, 16.728], [2.301, 10.545, 18.759], [1.208, 8.69, 18.884], [10.152, 7.033, 24.282], [4.905, 7.033, 24.304], [1.127, 6.047, 14.974], [4.773, 8.74, 20.227], [6.134, 10.328, 20.264], [7.635, 10.639, 18.964], [4.351, 9.024, 12.412], [2.601, 3.643, 18.943], [8.782, 3.533, 22.808], [10.359, 1.838, 20.157], [2.417, 1.784, 22.532], [10.193, 5.28, 22.33], [9.02, 3.489, 20.633], [2.42, 8.786, 22.534], [4.943, 5.286, 22.345], [1.493, 5.445, 18.984], [10.149, 10.538, 24.281], [7.664, 1.781, 22.529], [8.936, 10.618, 20.705], [4.945, 1.608, 20.212], [0.356, 3.748, 13.089], [3.77, 4.049, 12.405], [9.399, 4.912, 18.48], [5.978, 3.807, 14.149], [1.93, 10.649, 16.748], [1.144, 3.444, 20.481], [6.133, 0.27, 13.404], [1.615, 1.743, 14.317], [5.168, 4.748, 16.346], [10.131, 2.846, 16.108], [8.314, 5.249, 13.655], [1.27, 7.043, 17.364], [7.877, 6.91, 18.207], [2.579, 9.851, 14.35], [3.616, 10.501, 20.674], [9.499, 4.902, 15.613], [2.62, 3.556, 16.858], [0.17, 5.808, 11.878]]}, "notes_on_the_results": {"known_limit": "Where our DFT code holds a lanthanide's 4f shell in the core, it uses pslibrary's PAW files with an added f projector. That projector was set by agreement with VASP, so a repeat in VASP isn't wholly independent. "}, "run_times": ["melt and quench of 2 cells with the learned potential PET-MAD, 64 runs (162 atoms): 2,136 to 4,537 s each on 4 vCPUs (AMD EPYC, Intel Xeon).", "r²SCAN relaxation in our DFT code, 128 runs (162 atoms): 134 to 1,223 s each on 16 vCPUs (AMD EPYC, Intel Xeon).", "HSE06 single point in our DFT code, 4 runs (162 atoms): 414 to 756 s each on 16 vCPUs (AMD EPYC, Intel Xeon)."]}